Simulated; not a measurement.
{"formula": "Sr2MgReO6", "space_group": "I4/m", "property": "surface energy and work function", "of": {"face": "(0 0 1)", "terminations": ["MgReO4, with Sr2O2 at 1.98 Å beneath it as cut", "Sr2O2, with MgReO4 at 1.98 Å beneath it as cut"]}, "method": {"name": "r²SCAN on a slab", "program": "dft", "known_error": "In our r²SCAN tests on four faces of Fe and Ni, work functions were 0.25 to 1.0 eV too low, and Fe's mean surface energy matched measurement; other magnets' are untested."}, "notes": ["The slab was started in the crystal's magnetic order, and no other was tried at the face.", "The surface stress is rough: in our test on one face of a metal, it went from 0.8 to 1.9 N/m with the mesh and the thickness.", "The moments are sizes, for each element's outermost atoms, however deep those lie. Each is within a sphere whose radius is about 0.4 of its atom's shortest bond, so a change in that bond at the face changes the value by that alone.", "The cut breaks 25.9 Sr–O (2.64 to 2.96 Å), 3.2 Mg–O (2.05 Å) and 3.2 Re–O (1.92 Å) bonds per nm², for the two new faces together.", "The slab's two sides differ, so its energy and stress are their means, and any pair of numbers is in the order of the terminations.", "The slab is bare and stoichiometric. A learned potential (PET-OMat) chose its cut and starting positions, from which r²SCAN relaxed it, with its middle held. A reconstruction may have been missed, and no other thickness was tried.", "The values leave out spin–orbit coupling.", "The remaining notes are on the crystal's structure and ground state.", "Without a U, r²SCAN can turn an insulating oxide or halide with moments into a metal.", "The magnetic orders were compared without spin–orbit coupling, which is strong on Re, and can change which is lowest.", "r²SCAN can give a metal moments that are too large, or that the real one lacks, and can choose the wrong order."], "caution": "The crystal's structure or ground state is in some doubt; see the notes after the results.", "structure": {"cell": {"a": 5.555, "c": 7.934}, "sites": [["Sr", "4d", 0, 0.5, 0.25], ["Mg", "2a", 0, 0, 0], ["Re", "2b", 0, 0, 0.5], ["O", "4e", 0, 0, 0.2583], ["O", "8h", 0.2299, 0.2874, 0]], "relaxed_in": "r²SCAN", "starting_structure": "a calculated one from the Materials Project", "slab": {"atoms": 30, "thickness_A": 11.9, "surface_cell": {"a": 5.55, "b": 5.55, "gamma": 90.0}}}, "values": {"mean_surface_energy_J_per_m2": 1.32, "work_function_eV": [3.59, 2.37], "mean_tensile_surface_stress_averaged_over_directions_N_per_m": 1.6, "outer_atoms_move_out_from_slab_middle_A": [{"Mg": -0.01, "O": -0.01, "Re": -0.14}, {"O": 0.03, "Sr": -0.16}], "moment_within_spheres_of_topmost_atoms_μB": [{"Re": 0.38}, {"Re": 0.46}], "their_moment_within_spheres_in_the_crystal_μB": [{"Re": 0.47}, {"Re": 0.47}]}, "ground_state": {"method": "r²SCAN", "program": "dft", "energy_above_hull_meV_per_atom": 0, "magnetic_order": "ferromagnetic"}, "notes_on_the_results": {"notes": ["Another cut of this face gives 1.42 J/m².", "The remaining notes are on the crystal's structure and ground state.", "The Re ions lie on a symmetry axis and, by a rough count from the net moment, may have their d level partly filled. Uniform strains that split it led to no clearly lower state, but no run started from a Jahn–Teller distortion that alternates from ion to ion. So r²SCAN could have missed a gap that needs such a distortion, or an order of the orbitals or charges."]}, "run_times": {"this_property": ["The learned potential PET-OMat, first guess at the structure, which DFT may not use (10 atoms): 8 s on 4 vCPUs (Intel Xeon).", "The learned potential PET-OMat, screening and relaxations of candidate slabs, 3 runs (at most 96 atoms): from 57 s (1 face) to 4.2 min (12 faces) on 16 vCPUs (AMD EPYC), summing to 8.6 min.", "r²SCAN relaxation in a fixed cell, 5 runs (spin-polarised, cell with vacuum): from 59 s (30 atoms, 49 k-points, 7 steps) to 4.0 min (60 atoms, 28 k-points, 10 steps) on 16 vCPUs (AMD EPYC), summing to 9.7 min.", "r²SCAN single point, 9 runs (spin-polarised): from 52 s (30 atoms, 100 k-points, cell with vacuum) to 5.2 min (60 atoms, 60 k-points, cell with vacuum) on 16 vCPUs (AMD EPYC), summing to 17 min.", "Together these used 9.5 vCPU-hours.", "These runs were for 5 cuts of its faces together."]}}